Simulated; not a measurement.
{"fragment": "CH3NC", "formula": "C2H3N", "face": "ScSi(010)", "about": "Part of a network of reactions for the thermal atomic layer deposition of ScSi on itself. The slab was cut from the crystal at rev-vdW-DF2's lattice (a = 3.975, b = 9.870, c = 3.658 Å), and is 7.6 Å thick, with its lowest 50% of atoms held and Sc and Si outermost. In rev-vdW-DF2 it had the lowest surface energy of 26 endings of 9 low-index faces that aren't polar, each in its smallest cell, at chemical potentials midway between those of the film's equilibria with its two neighbouring solids. In rev-vdW-DF2's tests of this slab with Cl, CO and an adatom, a finer k-mesh than the energies' moved an energy of adsorption by up to 0.01 eV (0.6%), a wider cell (where the site was the same) by 0.007 eV (0.3%), and more held layers by 0.02 eV (1.1%), where the percentages are of those energies' mean size. Its low work function can bring the program's warning of density in the vacuum, but 7.5 Å more vacuum moved the energies of HN(CH₃)₂, CH₃ and Br by at most 0.001 eV (0.1% of their binding).", "method": "Plane-wave PAW DFT. rev-vdW-DF2 made the structures and vibrations, from starts that learned potentials proposed, and r²SCAN+rVV10, optB88-vdW and RPBE are single points on those structures. optB88-vdW is close kin to rev-vdW-DF2, so their agreement shows little, and RPBE has no dispersion, so it binds large fragments too weakly. A star marks what is adsorbed. Each fragment is alone in its cell on a clean face, where a film that grows is crowded and rough. Energies are electronic, with no zero-point energy unless they say so. The slab is Sc32Si32, with its lowest 32 atoms held, in a cell of 1.16 nm² by 25 Å, with a dipole correction. Its k-mesh is 2×2 shifted for structures and 3×3 for energies, which are extrapolated from a Gaussian smearing of 0.2 eV. Each energy had a search for lower electronic states. rev-vdW-DF2's also tested for a magnet, and the other methods have spin only where it found one. Free molecules and solids were relaxed in rev-vdW-DF2 too, in cells and meshes of their own, and each method has one cutoff for them and the slab. Atoms count as bonded within 1.22 times the sum of their covalent radii plus 0.1 Å, and hollows of different stacking aren't told apart. Wavenumbers are with the slab held still, so by the reduced mass the stretch of a bond to one of its atoms is too low, by up to about half where that atom is much the lighter.", "search": "The learned potential PET-MAD relaxed 112 starts, which were made by docking it at random sites. It then tried 64 changes to the lowest. Another learned potential relaxed 144 more starts. DFT relaxed 5 of the proposed structures.", "known_errors": ["Against 9 binding energies of H, O and small molecules on Ru, Rh and Ir, derived from measurements, the mean absolute error was 0.33 eV (29% of the mean size) in rev-vdW-DF2, 0.49 (43%) in r²SCAN+rVV10, 0.33 (29%) in optB88-vdW and 0.29 (25%) in RPBE. In rev-vdW-DF2, all of them were too strong. RPBE's error is mostly that of NH₃ and two alkanes, which it binds too weakly or not at all. In rev-vdW-DF2, 7 differences between them of over 0.2 eV (0.61 on average) were 25% off, and 100% had the right sign. So rev-vdW-DF2 missed our pass mark (0.2 eV and 25%, with differences under 50% off and 85% right in sign). Trends between faces are barely tested. No measured case had a halogen, a precursor or a large ligand, or was on Mo or a compound.", "A random 75 early fragments were searched again, about three times as hard and from another seed. In rev-vdW-DF2 that found a state over 0.1 eV lower (3% of a mean formation energy) in 6 of them, by at most 0.8 eV. The larger ones among them had had about 50 to 65 starts on PET-MAD, where later ones have 112."], "formation_energy_eV": {"reaction": "2 CH4(g) + NH3(g) → CH3NC* + 4 H2(g)", "rev-vdW-DF2": 2.16, "r²SCAN+rVV10": 2.53, "optB88-vdW": 2.03, "RPBE": 3.1, "range": "1.07 eV, 44% of their mean size (0.50 eV without RPBE)", "signs": "agree"}, "in_rev-vdW-DF2": {"bonded": "C to 2 Sc and 1 Si; N to 2 Sc", "bonds_to_the_slab_Å": {"C1–Si(s)": [1.89], "C1–Sc(s)": [2.29, 2.47], "N2–Sc(s)": [2.22, 2.32]}, "own_bonds_Å": {"C1–N2": 1.42, "N2–C3": 1.46, "C3–H4": 1.1, "C3–H5": 1.11, "C3–H6": 1.1}, "bader_charge_e": -2.01, "bader_charges_e": {"C1": -1.09, "N2": -1.21, "C3": 0.32, "H4": -0.01, "H5": -0.03, "H6": -0.0}, "work_function_eV": {"clean": 2.93, "with_it": 3.04}, "d_band_centre_of_the_bonded_atoms_when_clean_eV": 1.38, "largest_move_of_a_slab_atom_Å": 0.49, "wavenumbers_cm-1": "87 139 155 233 237 318 383 631 895 1075 1111 1127 1387 1418 1442 2844 2909 2984", "poses_and_their_eV_above_it_on_the_structures_mesh": [["C to 2 Sc and 1 Si; N to 2 Sc", 0.0], ["C to 2 Sc; N to 1 Sc", 0.17]], "structure_Å": "C1 0.00 0.00 0.95; N2 -1.16 0.55 1.56; C3 -1.06 0.86 2.98; H4 -1.98 1.37 3.32; H5 -0.19 1.52 3.20; H6 -0.92 -0.05 3.59; Si(s) -0.28 -0.17 -0.91; Sc(s) 2.14 -0.11 0.16; Sc(s) -0.52 2.27 0.14; Sc(s) -2.77 -0.07 0.16"}, "run_times": ["a search for a fragment's poses with the learned potential PET-MAD (70 atoms): 470 s on 16 vCPUs (AMD EPYC).", "relaxations with a learned potential, and not DFT (70 atoms): 20 s on one shared H100.", "rev-vdW-DF2 relaxation of a slab, 6 runs (64 to 70 atoms): 66 to 630 s each on 16 vCPUs (AMD EPYC, Intel Xeon).", "rev-vdW-DF2 single point on a slab, with a search for lower electronic states, 3 runs (64 to 70 atoms): 26 to 941 s each on 16 vCPUs (AMD EPYC, Intel Xeon).", "r²SCAN+rVV10 single point on a slab, with a search for lower electronic states, 2 runs (64 to 70 atoms): 99 to 153 s each on 16 vCPUs (AMD EPYC).", "optB88-vdW single point on a slab, with a search for lower electronic states, 2 runs (64 to 70 atoms): 34 to 63 s each on 16 vCPUs (AMD EPYC).", "RPBE single point on a slab, with a search for lower electronic states, 2 runs (64 to 70 atoms): 48 to 49 s each on 16 vCPUs (AMD EPYC, Intel Xeon).", "rev-vdW-DF2 force constants of an adsorbate by finite differences in the DFT code (70 atoms): 651 s on 16 vCPUs (AMD EPYC)."]}